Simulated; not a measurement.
{"formula": "Li3LaY2Se6", "space_group": "C2/m", "property": "band gap", "method": {"name": "HSE06, without phonons or spin–orbit coupling, but for the values that name the coupling", "program": "dft", "known_error": "In our tests on 150 semiconductors to which it gave 1 to 4 eV, HSE06 missed the measured gap by 0.3 eV on average, and was up to about 1 eV too narrow in ionic ones."}, "notes": ["In our tests on 16 gaps under 4 eV, HSE06 with the coupling was 0.2 eV narrower than measured on average, and it can be 1 eV narrower in an ionic crystal.", "Coordinates of k are in the reciprocal axes of the conventional cell."], "values": {"band_gap_eV": 2.43, "gap_type": "indirect", "valence_top_at": "Γ", "conduction_bottom_at": "zone-boundary point k = (0, 1, 0)", "least_direct_gap_eV": 2.94, "least_direct_gap_at": "zone-boundary point k = (0.5, 0.5, −0.5)", "band_gap_with_spin_orbit_eV": 2.35}, "structure": {"cell": {"a": 7.177, "b": 12.445, "c": 6.925, "beta": 110.05}, "sites": [["Li", "2a", 0, 0, 0], ["Li", "4g", 0, 0.3275, 0], ["La", "2d", 0, 0.5, 0.5], ["Y", "4h", 0, 0.1663, 0.5], ["Se", "4i", 0.2386, 0, 0.7555], ["Se", "8j", 0.2434, 0.1729, 0.2469]], "relaxed_in": "r²SCAN", "starting_structure": "a calculated one from the Alexandria database"}, "ground_state": {"method": "r²SCAN", "program": "dft", "energy_above_hull_meV_per_atom": 16, "band_gap_eV": 2.06, "magnetic_order": "none"}, "notes_on_the_results": {"notes": ["The gap with spin–orbit coupling is HSE06's, less the 0.08 eV that the coupling takes from the gap in r²SCAN on this structure."]}, "run_times": {"this_property": ["HSE06 single point with band energies (12 atoms, 36 k-points, bands at 3 k-points): 28 s on 16 vCPUs (Intel Xeon).", "r²SCAN+SOC single point with band energies (12 atoms, 36 k-points, with a search for the band edges over many further k-points): 31 s on 16 vCPUs (Intel Xeon).", "Together these used 16 vCPU-minutes.", "Of these, the runs added for a study of the band edges with spin–orbit coupling (methods run: r²SCAN+SOC) used 8.3 vCPU-minutes.", "A calculation may also rest on runs that weren't added for it."]}}